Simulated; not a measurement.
{"material": "amorphous La₂O₃", "defect": "interstitial Mg", "method": "These results are calculated by density functional theory, in the hybrid HSE06 unless a key names another functional. The film is modelled by 6 periodic cells, with no surface, which were chosen from 9 for a low energy and a wide gap. First the learned potential PET-MAD-S 1.6 quenched them from the melt at about 400 K/ps, with springs to keep hot anions from pairing. r²SCAN then aged each by keeping whichever of over 100 local disturbances lowered it, and r²SCAN+rVV10 relaxed it to zero stress. Plain r²SCAN then relaxed its atoms once more. Each site is a random hollow of a cell. The film only relaxes about the defect, and isn't melted or annealed with it, so an impurity that was there during growth may be bonded otherwise. The search can move the defect by a bond or more, and to another place at each charge. Our plane-wave PAW DFT code relaxed each charge at fixed volume and spin, first in r²SCAN (500 eV) from distorted starts and from the neighbouring charges' structures, and then in HSE06 (450 eV) from the best of those, at Γ. Spin–orbit coupling and zero-point motion are left out. Charged cells have Kumagai and Oba's correction, and vertical levels that of Gake et al., both in our own code, with the film's dielectric constants from perturbation theory in r²SCAN, at Γ in one to three of its cells.", "known_error": "In our tests, mostly on vacancies, H and main-group guests in oxides and nitrides, a site's thermodynamic level in HSE06 moved by 0.05 eV in VASP at the same structures (root mean square), by 0.2 in a cell four times as large, and by 0.2 with 60% more starts, which moved a mean of six sites by 0.1. Most hardly moved, and a few by 1 eV or more. Those starts moved HSE06's vertical levels by 0.4 eV, and formation energies in both HSE06 and r²SCAN by 0.2, apart from two sites in Si₃N₄. Where we compared them, HSE06's gaps of such cells lay from about 1.5 eV under measured ones (SiO₂ and AlN) to about 1 over (Nb₂O₅), so whether a level near an edge is in a real film's gap isn't settled.", "check_against_measurements": "In HSE06, eleven vertical levels in amorphous oxides were 0.9 eV from measured absorption, photoemission and detrapping energies (root mean square), which misses our bar of 0.6, though an absorption also has the attraction that these leave out. The error in a change was 1.2 eV, against 2.1 for predicting none. HSE06's thermodynamic levels in two silicate glasses failed against redox potentials in melts: under 80% of pairs were in order, and changes were worse than predicting none. A melt compensates each charge and these cells don't, and the errors follow the defect's charge, by about 1 eV for each unit.", "definitions": "A level is the Fermi level at which two relaxed charges are equal in energy, whatever barrier lies between them. A vertical level keeps the atoms of its first charge, and has no attraction between electron and hole. Each method's edges are its own highest filled and lowest empty levels of the same cell with nothing added. They can be tail states, and they and the film's own traps can lie on the miscoordinated atoms that a fast quench leaves. U is the level at which a charge gains an electron less that at which it loses one. It is given only at sites where every carrier is on or beside the defect, and the spin on the Mg changes in both steps with no bond between anions made or broken, so its mean needn't be the difference of the mean levels. A carrier counts as spread if under about half of it lies in a sphere of 15 atoms' volume. So small a cell can't hold a shallow, hydrogen-like state. A state with no unpaired electron is spin-restricted. Each method has its own state of each charge, which is the lowest that it found, except that one with a spread carrier has to be 0.7 eV lower to count, and one with a carrier trapped elsewhere 0.5 eV. Charges that weren't tried can be lower, as the film itself can trap further carriers. A bond is any contact within 0.45 Å of the covalent radii's sum that no third atom bridges at over 80°. Formation energies have the Fermi level at the method's own valence edge, and exchange atoms with hcp Mg. They leave out what the glass itself gained, where undoing the defect shows a gain. If the Mg held all the change, its formal valence would be the charge. An atom's spin or share is that in its Voronoi cell.", "charges_tried": ["+2", "+1", "0"], "site": "1 of 6", "place_angstrom": [2.54, 4.19, 4.14], "the_host_cells_atoms_by_number_of_bonds_in_r2scan": {"La": {"5": 2, "6": 22, "7": 17, "8": 1}, "O": {"3": 2, "4": 44, "5": 15, "6": 2}}, "structure_before_relaxing_made_from_the_r2scan_host": {"lattice_angstrom": [[12.027, 0.23, 0.23], [0.225, 12.414, -0.317], [0.245, -0.328, 12.133]], "positions_angstrom": {"La1": [8.21, 11.82, 6.51], "La2": [6.06, 0.1, 10.28], "La3": [2.31, 11.12, 9.7], "La4": [4.23, 10.18, 3.52], "La5": [5.82, 3.58, 11.82], "La6": [10.24, 11.91, 10.28], "La7": [8.06, 4.83, 2.61], "La8": [2.68, 5.59, 10.48], "La9": [1.64, 2.22, 10.28], "La10": [10.46, 7.85, 5.32], "La11": [8.44, 8.94, 8.68], "La12": [3.69, 0.41, 1.14], "La13": [8.68, 6.9, 11.78], "La14": [6.08, 7.59, 5.55], "La15": [1.89, 1.33, 4.78], "La16": [4.69, 2.47, 7.89], "La17": [1.86, 6.72, 3.96], "La18": [10.92, 2.04, 8.06], "La19": [7.89, 3.05, 5.91], "La20": [10.48, 9.98, 0.78], "La21": [12.02, 8.44, 9.94], "La22": [5.65, 0.74, 4.33], "La23": [10.21, 0.74, 4.25], "La24": [6.44, 10.21, 0.36], "La25": [6.69, 5.4, 8.74], "La26": [4.8, 11.11, 6.89], "La27": [12.77, 10.44, 3.64], "La28": [10.15, 3.08, 11.61], "La29": [5.02, 7.0, 1.94], "La30": [11.16, 4.2, 4.68], "La31": [8.05, 9.98, 3.64], "La32": [2.45, 8.18, 7.1], "La33": [12.13, 0.87, 1.32], "La34": [2.09, 3.74, 1.67], "La35": [11.43, 6.48, 1.63], "La36": [10.75, 5.68, 8.29], "La37": [7.64, 1.15, 1.41], "La38": [1.79, 4.49, 6.97], "La39": [4.96, 8.41, 9.93], "La40": [-0.36, 10.62, 6.63], "La41": [4.68, 4.27, 4.52], "La42": [2.13, 8.89, 0.52], "O43": [6.67, 15.31, 3.55], "O44": [10.18, 0.83, 12.66], "O45": [6.18, 3.08, 9.66], "O46": [8.02, 11.68, 11.45], "O47": [12.71, 5.19, 3.24], "O48": [3.74, 9.72, 8.36], "O49": [10.08, 10.51, 5.04], "O50": [8.19, 8.41, 5.53], "O51": [3.61, -0.27, 5.23], "O52": [4.93, 5.98, 10.16], "O53": [11.24, 11.61, 2.31], "O54": [4.13, 9.05, 5.65], "O55": [0.99, 9.72, 8.24], "O56": [7.79, 3.27, 0.75], "O57": [0.81, 8.76, 5.38], "O58": [8.37, 9.17, 1.33], "O59": [9.26, 3.05, 3.93], "O60": [9.66, 4.15, 6.99], "O61": [2.84, 3.67, 8.86], "O62": [6.36, 1.2, 6.61], "O63": [0.34, 0.31, 9.21], "O64": [3.15, 6.08, 5.79], "O65": [12.26, -0.14, 5.5], "O66": [0.18, 1.83, 3.12], "O67": [6.65, 5.93, 0.74], "O68": [6.82, 10.91, 8.23], "O69": [5.76, 1.3, 12.34], "O70": [12.46, 2.97, 6.36], "O71": [11.65, 3.73, 9.54], "O72": [9.92, 6.11, 3.69], "O73": [10.47, 8.05, 7.76], "O74": [12.19, 3.25, 0.33], "O75": [6.25, 5.93, 3.83], "O76": [5.4, -0.7, 2.39], "O77": [9.75, 11.13, 8.1], "O78": [3.37, 2.08, 2.91], "O79": [2.57, 8.07, 10.4], "O80": [2.37, 11.26, 1.96], "O81": [3.37, 2.91, 5.96], "O82": [1.17, 6.3, 8.57], "O83": [11.95, 6.03, 6.03], "O84": [6.0, 8.74, 3.21], "O85": [3.52, 5.35, 2.78], "O86": [7.18, 8.46, 10.69], "O87": [1.92, 6.2, 12.65], "O88": [3.96, 0.41, 8.9], "O89": [8.23, 12.45, 3.33], "O90": [9.57, 5.42, 0.74], "O91": [2.79, 8.46, 2.81], "O92": [9.47, 1.61, 9.86], "O93": [2.41, 12.83, 11.41], "O94": [6.44, 10.93, 5.06], "O95": [6.06, 4.38, 6.74], "O96": [6.32, 7.57, 7.95], "O97": [8.83, 6.16, 9.56], "O98": [11.71, 8.67, 2.54], "O99": [3.4, 3.55, 11.76], "O100": [4.47, 8.76, 0.38], "O101": [9.95, 9.49, 10.46], "O102": [0.57, 10.22, 11.31], "O103": [11.13, 7.52, 11.95], "O104": [4.73, -1.43, 11.38], "O105": [9.4, 1.2, 6.42], "Mg106": [2.54, 4.19, 4.14]}}, "gap_in_hse06_ev": 4.92, "gap_in_r2scan_ev": 3.86, "levels": [{"charges": "+2/+1", "above_valence_edge_in_hse06_ev": 4.28, "below_conduction_edge_in_hse06_ev": 0.64, "above_valence_edge_in_r2scan_ev": 3.62}, {"charges": "+1/0", "above_valence_edge_in_hse06_ev": 4.05, "below_conduction_edge_in_hse06_ev": 0.87, "above_valence_edge_in_r2scan_ev": 3.33}, {"charges": "+2/0", "above_valence_edge_in_hse06_ev": 4.17, "below_conduction_edge_in_hse06_ev": 0.75, "above_valence_edge_in_r2scan_ev": 3.48}], "vertical_levels": [{"from_charge": "+1", "to_charge": "+2", "above_valence_edge_in_hse06_ev": 2.34, "below_conduction_edge_in_hse06_ev": 2.59}, {"from_charge": "0", "to_charge": "+1", "above_valence_edge_in_hse06_ev": 3.18, "below_conduction_edge_in_hse06_ev": 1.75}], "u_by_charge_in_hse06_ev": {"+1": -0.23}, "states_in_hse06": [{"charge": "+2", "unpaired_electrons": 0, "lowest_of_the_charges_tried_at_fermi_levels": "below 4.17 eV", "formation_energy_in_r2scan_ev": -5.33, "correction_included_in_hse06_ev": 0.36, "bonds_of_the_added_Mg": "O at 1.94, O at 1.94, O at 1.95, O at 1.97 Å", "other_minima": [{"uncorrected_energy_over_this_in_hse06_ev": 0.16, "unpaired_electrons": 0}], "unpaired_electrons_tried_in_either_method": [0], "starts": {"HSE06": 2, "r²SCAN": 12}, "largest_force_ev_per_angstrom": 0.011, "relaxed_positions_of_atoms_that_moved_over_0.15_angstrom": {"La2": [5.96, 0.2, 10.39], "La3": [2.16, 11.09, 9.68], "La4": [4.23, 10.04, 3.6], "La5": [5.77, 3.81, 11.76], "La7": [8.15, 4.93, 2.52], "La10": [10.43, 7.89, 5.47], "La12": [3.54, 0.07, 1.14], "La14": [6.18, 7.7, 5.61], "La17": [1.65, 6.85, 4.11], "La22": [5.64, 0.57, 4.43], "La27": [12.65, 10.53, 3.68], "La29": [5.18, 6.97, 2.01], "La33": [12.01, 1.01, 1.24], "La34": [2.08, 3.85, 1.44], "La41": [4.73, 4.48, 4.72], "La42": [2.24, 8.64, 0.69], "O43": [6.39, 15.18, 3.38], "O44": [10.12, 0.96, 12.61], "O46": [7.96, 11.8, 11.5], "O47": [12.88, 5.21, 3.3], "O49": [10.26, 10.41, 4.94], "O50": [8.24, 8.56, 5.72], "O58": [8.48, 9.29, 1.4], "O63": [0.4, 0.18, 8.91], "O67": [6.8, 6.07, 0.7], "O68": [6.82, 11.1, 8.34], "O69": [5.61, 1.47, 12.71], "O72": [10.04, 6.21, 3.65], "O73": [10.38, 7.93, 7.88], "O75": [6.38, 5.95, 3.96], "O76": [5.32, -0.83, 2.48], "O78": [3.22, 1.88, 2.72], "O80": [2.41, 10.86, 1.98], "O84": [6.12, 8.73, 3.33], "O85": [4.32, 4.61, 2.11], "O87": [1.99, 5.9, 12.67], "O91": [3.12, 8.03, 2.86], "O94": [6.48, 10.92, 5.2], "O97": [8.83, 5.85, 9.68], "O98": [12.09, 8.67, 2.38], "O99": [3.31, 3.49, 11.52], "O102": [0.25, 10.49, 11.09], "Mg106": [4.89, 2.75, 2.23]}}, {"charge": "+1", "unpaired_electrons": 1, "carriers": "on or beside the defect", "formation_energy_in_r2scan_ev": -1.71, "correction_included_in_hse06_ev": 0.14, "bonds_of_the_added_Mg": "O at 1.94, O at 1.95, O at 1.96, La at 3.03 Å", "atoms_with_most_spin": [{"atom": "Mg106", "spin": 0.38}, {"atom": "La5", "spin": 0.16, "from_the_added_atom_angstrom": 3.0, "bonds": "O at 2.25, O at 2.48, O at 2.49, O at 2.56, O at 2.61, O at 2.71, Mg at 3.03 Å"}], "other_minima": [{"uncorrected_energy_over_this_in_hse06_ev": -0.1, "unpaired_electrons": 1, "carriers": "some trapped elsewhere in the film"}, {"uncorrected_energy_over_this_in_hse06_ev": 0.12, "unpaired_electrons": 1}], "unpaired_electrons_tried_in_either_method": [1], "starts": {"HSE06": 3, "r²SCAN": 21}, "largest_force_ev_per_angstrom": 0.02, "relaxed_positions_of_atoms_that_moved_over_0.15_angstrom": {"La1": [8.25, 12.13, 6.63], "La2": [5.96, 0.22, 10.42], "La4": [4.15, 10.18, 3.68], "La5": [5.93, 3.81, 11.55], "La6": [10.24, 12.07, 10.22], "La8": [2.76, 5.44, 10.31], "La10": [10.27, 7.45, 5.49], "La11": [8.46, 9.2, 8.72], "La12": [3.57, 0.25, 1.19], "La15": [1.9, 1.21, 4.68], "La17": [1.76, 6.83, 4.09], "La18": [11.14, 1.75, 7.96], "La19": [7.81, 3.24, 5.73], "La20": [10.49, 10.01, 0.6], "La25": [6.92, 5.36, 8.51], "La26": [4.87, 11.05, 7.02], "La27": [12.67, 10.47, 3.46], "La28": [10.04, 3.25, 11.38], "La30": [11.2, 4.09, 4.46], "La32": [2.7, 8.02, 7.43], "La33": [12.04, 1.16, 1.34], "La34": [2.2, 4.09, 1.52], "La36": [10.58, 5.5, 8.36], "La37": [7.8, 1.24, 1.38], "La38": [1.6, 4.34, 6.97], "La39": [5.12, 8.2, 10.05], "La40": [-0.36, 10.39, 6.5], "La41": [4.54, 4.45, 4.74], "La42": [2.12, 8.62, 0.41], "O43": [6.44, 15.3, 3.36], "O44": [10.2, 1.05, 12.49], "O45": [6.07, 2.58, 9.67], "O48": [3.95, 9.63, 8.55], "O49": [9.84, 11.01, 5.07], "O51": [3.69, -0.26, 5.39], "O52": [5.13, 5.76, 10.1], "O53": [11.17, 11.72, 2.16], "O55": [1.14, 9.57, 8.1], "O56": [7.76, 3.37, 0.57], "O57": [0.28, 8.59, 5.06], "O59": [9.18, 3.08, 3.76], "O60": [8.84, 4.96, 6.96], "O61": [2.79, 3.55, 8.78], "O62": [6.4, 1.41, 6.48], "O63": [0.37, 0.2, 9.31], "O64": [2.98, 6.05, 5.92], "O67": [6.73, 6.09, 0.8], "O68": [6.92, 11.14, 8.34], "O69": [5.72, 1.37, 12.71], "O70": [12.35, 2.84, 6.22], "O71": [11.76, 3.59, 9.25], "O73": [10.3, 7.86, 8.02], "O74": [12.22, 3.38, 0.24], "O75": [6.3, 5.92, 3.98], "O76": [5.26, -0.86, 2.5], "O77": [9.89, 11.25, 8.02], "O78": [3.37, 2.2, 2.74], "O79": [2.75, 7.79, 10.23], "O80": [2.34, 11.64, 2.46], "O81": [3.25, 2.88, 5.88], "O83": [11.73, 5.73, 6.13], "O84": [5.98, 8.75, 3.38], "O85": [3.43, 5.61, 2.99], "O86": [7.34, 8.53, 10.69], "O87": [1.92, 6.0, 12.51], "O89": [8.15, 12.54, 3.22], "O91": [2.61, 8.62, 2.85], "O92": [9.52, 1.66, 9.66], "O94": [6.56, 11.04, 5.23], "O95": [5.86, 4.31, 6.76], "O96": [6.51, 7.57, 8.0], "O97": [8.85, 5.28, 10.0], "O98": [11.92, 8.79, 2.02], "O99": [3.46, 3.54, 11.62], "O101": [10.11, 9.69, 10.38], "O102": [0.89, 9.84, 11.29], "O103": [11.0, 7.43, 11.76], "O104": [4.7, -1.4, 11.56], "O105": [9.38, 1.59, 6.37], "Mg106": [5.09, 2.86, 2.11]}}, {"charge": "0", "unpaired_electrons": 0, "carriers": "on or beside the defect", "lowest_of_the_charges_tried_at_fermi_levels": "above 4.17 eV", "formation_energy_in_r2scan_ev": 1.63, "bonds_of_the_added_Mg": "O at 1.99, O at 2.00, O at 2.01, La at 3.01 Å", "other_minima": [{"uncorrected_energy_over_this_in_hse06_ev": 0.14, "unpaired_electrons": 2, "carriers": "some trapped elsewhere in the film"}, {"uncorrected_energy_over_this_in_hse06_ev": 0.31, "unpaired_electrons": 2, "carriers": "some trapped elsewhere in the film"}], "unpaired_electrons_tried_in_either_method": [0, 2], "starts": {"HSE06": 4, "r²SCAN": 46}, "largest_force_ev_per_angstrom": 0.017, "relaxed_positions_of_atoms_that_moved_over_0.15_angstrom": {"La1": [8.23, 12.2, 6.66], "La2": [5.94, 0.23, 10.44], "La4": [4.12, 10.17, 3.68], "La5": [5.97, 3.86, 11.55], "La6": [10.24, 12.07, 10.21], "La7": [8.04, 4.87, 2.45], "La8": [2.76, 5.45, 10.3], "La10": [10.17, 7.38, 5.49], "La11": [8.44, 9.22, 8.71], "La12": [3.57, 0.28, 1.22], "La15": [1.9, 1.2, 4.67], "La17": [1.69, 6.84, 4.15], "La18": [11.17, 1.73, 7.94], "La19": [7.8, 3.29, 5.69], "La20": [10.48, 10.03, 0.6], "La25": [6.93, 5.41, 8.49], "La26": [4.87, 11.07, 7.02], "La27": [12.64, 10.48, 3.46], "La28": [10.07, 3.25, 11.35], "La30": [11.21, 4.09, 4.43], "La31": [8.04, 10.12, 3.72], "La32": [2.72, 8.02, 7.47], "La33": [12.03, 1.19, 1.32], "La34": [2.33, 4.17, 1.54], "La36": [10.61, 5.51, 8.34], "La37": [7.79, 1.25, 1.36], "La38": [1.61, 4.34, 6.96], "La39": [5.11, 8.23, 10.08], "La40": [-0.41, 10.36, 6.48], "La41": [4.54, 4.46, 4.69], "La42": [2.11, 8.63, 0.43], "O43": [6.48, 15.28, 3.41], "O44": [10.19, 1.04, 12.47], "O45": [6.04, 2.52, 9.68], "O48": [3.96, 9.65, 8.57], "O49": [9.78, 11.07, 5.09], "O51": [3.67, -0.26, 5.4], "O52": [5.12, 5.79, 10.08], "O53": [11.15, 11.74, 2.15], "O54": [4.11, 9.02, 5.81], "O55": [1.14, 9.57, 8.07], "O56": [7.77, 3.38, 0.52], "O57": [0.14, 8.59, 5.02], "O58": [8.43, 9.3, 1.39], "O59": [9.18, 3.08, 3.73], "O60": [8.86, 5.1, 6.87], "O62": [6.4, 1.46, 6.46], "O63": [0.36, 0.18, 9.32], "O64": [2.98, 6.08, 5.96], "O67": [6.79, 6.16, 0.75], "O68": [6.91, 11.17, 8.35], "O69": [5.73, 1.33, 12.74], "O70": [12.35, 2.85, 6.21], "O71": [11.76, 3.59, 9.21], "O73": [10.3, 7.88, 8.02], "O74": [12.17, 3.36, 0.2], "O75": [6.33, 5.92, 4.0], "O76": [5.24, -0.89, 2.52], "O77": [9.87, 11.24, 8.02], "O78": [3.41, 2.19, 2.79], "O79": [2.73, 7.81, 10.22], "O80": [2.32, 11.68, 2.47], "O81": [3.25, 2.89, 5.86], "O83": [11.77, 5.75, 6.08], "O84": [5.96, 8.74, 3.4], "O85": [3.38, 5.75, 3.09], "O86": [7.34, 8.54, 10.69], "O87": [1.97, 6.01, 12.51], "O89": [8.14, 12.55, 3.18], "O91": [2.52, 8.68, 2.89], "O92": [9.53, 1.65, 9.62], "O94": [6.56, 11.09, 5.26], "O95": [5.87, 4.35, 6.76], "O96": [6.49, 7.6, 8.01], "O97": [8.87, 5.31, 9.95], "O98": [11.91, 8.8, 2.0], "O99": [3.4, 3.53, 11.56], "O101": [10.09, 9.68, 10.38], "O102": [0.88, 9.86, 11.28], "O103": [11.05, 7.43, 11.75], "O104": [4.68, -1.42, 11.58], "O105": [9.38, 1.65, 6.36], "Mg106": [5.13, 2.95, 2.09]}}]}